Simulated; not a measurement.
{"formula": "GeAsSe", "space_group": "C2/m", "property": "point defect", "of": {"defect": "As vacancy"}, "method": {"name": "DD-RSH-CAM supercell at one k-point, with the atoms held where r²SCAN+rVV10 left them after a search in PBEsol, and corrected for its size", "program": "Our DFT code for the hybrid's energies, with VASP 6.6.1 for the search and the defect's orbitals, our DFT code for the band gap and the permittivities, our DFT code for the step to the valence-band top, and pydefect 0.10.1 for the correction", "known_error": "This sort of defect wasn't checked systematically, but donors' levels deeper than 0.1 eV were 0.4 eV from measured ones on average, and anion vacancies' 0.2 eV. Any check of this hybrid's levels against measurement, here or in the notes, used r²SCAN's step from the supercell's highest filled level to the valence-band top. None was repeated with the hybrid's own step, which is used here. That step is calculated in our DFT code. Those checks against measurement, and any on this hybrid's levels in the notes, took its energies from VASP, and weren't repeated with our DFT code's, which are used here."}, "notes": ["Charges from +3 to −3 were calculated, in a supercell of 48 atoms whose images lie 10.2 Å apart. There, at one mean-value k-point, away from Γ, VASP relaxed 20 defect structures with PBEsol, and then, with r²SCAN+rVV10, the best at each charge that the defect held. A relaxation stops, often at its first step in the second functional, once it is predicted to gain under 4 meV more in the first or 8 meV in the second, and that gain is counted. One that runs out of steps may have up to 50 meV left. The size correction (after Kumagai and Oba) uses a static permittivity of 8.3 to 14.9 by axis."], "caution": "Some of these results are doubtful; see the notes after them.", "values": {"host_band_gap_eV": 1.15, "stable_charges": [1, 0, -1], "transition_levels": [{"charges": "+1/0", "above_valence_band_eV": 0.3, "below_conduction_band_eV": 0.85}, {"charges": "0/-1", "above_valence_band_eV": 0.44, "below_conduction_band_eV": 0.71}]}, "structure": {"cell": {"a": 11.511, "b": 3.84, "c": 6.773, "beta": 93.78}, "sites": [["Ge", "4i", 0.0514, 0, 0.2916], ["As", "4i", 0.4003, 0, 0.9192], ["Se", "4i", 0.1454, 0, 0.6151]], "relaxed_in": "r²SCAN+rVV10", "starting_structure": "a calculated one from the Alexandria database"}, "ground_state": {"method": "r²SCAN+rVV10", "program": "our DFT code", "energy_above_hull_meV_per_atom": 59, "magnetic_order": "none"}, "notes_on_the_results": {"notes": ["VASP then ran DD-RSH-CAM on four of the defect's structures and on the perfect cell, with the atoms held. Those are the states that were stable in r²SCAN or might become so, and the hybrid hasn't tested any other charge. The valence-band top is the perfect cell's highest level, moved by DD-RSH-CAM's own step from its k-point to the true top, and the gap of 1.2 eV is DD-RSH-CAM's by our DFT code. The step from the perfect cell's highest filled level to the valence-band top is 0.10 eV, by two DD-RSH-CAM runs in our DFT code on r²SCAN+rVV10's structures: the perfect supercell at its one k-point, and the crystal's own cell on a k-mesh. Having only one k-point shifts that level, usually downwards through the exact exchange, and counting the step from it cancels that error. DD-RSH-CAM's share of exact exchange falls from 100% at short range to 10% at long range, which is the inverse of the crystal's electronic permittivity, and is half way between at 0.4 Å. Our DFT code then ran each of VASP's DD-RSH-CAM supercells again, with its own PAW files, starting from VASP's spins, and sought no other spin. The hybrid's energies and forces, the potentials for its size corrections and the perfect cell's levels are all our DFT code's. VASP's runs give only the shapes and heights of the defect's orbitals, which decide whether a state counts, and the atoms' shares of the spin.", "As the Fermi level rises through the gap, the defect's charge goes from +1 to 0, then −1. (+1/0) lies 0.30 eV above the valence-band top and 0.85 eV below the conduction-band bottom. (0/−1) lies 0.44 eV above the valence-band top and 0.71 eV below the conduction-band bottom.", "Counting from the valence-band top, the study from r²SCAN+rVV10's energies, in HSE06's gap of 1.1 eV, has (+1/0) at 0.20 eV; (0/−1) at 0.33 eV. That puts (+1/0) 0.88 eV and (0/−1) 0.75 eV below HSE06's conduction-band bottom.", "At a charge of +1, its 2 nearest Ge (at first 2.48 Å away) move about 0.05 Å inwards, and its nearest As (at first 2.48 Å away) moves about 0.5 Å inwards. At a charge of 0, with one unpaired electron and 72% of the atoms' spin on one Ge, two As and one Se, its 2 nearest Ge (at first 2.48 Å away) move about 0.15 Å inwards, and its nearest As (at first 2.48 Å away) moves about 0.2 Å inwards. At a charge of −1, its 2 nearest Ge (at first 2.48 Å away) move about 0.4 Å inwards, and its nearest As (at first 2.48 Å away) moves about 0.15 Å outwards.", "The charge 0 is stable by only 0.07 eV, which is within this method's error, so it may not be stable at all.", "The remaining notes are on the crystal's structure and ground state.", "The crystal lies 59 meV per atom above another structure of this formula, a measured one (COD 1524563) in space group Pnna.", "At its size, the gap in r²SCAN+rVV10 is typically 20 to 40% too narrow, by our tests, and can be under half the real one."]}, "run_times": {"this_property": ["Our DFT code, r²SCAN DFPT permittivity and Born charges with their ground state (6 atoms, 288 k-points, further k-points of its own for the field's response): 52 s on 16 vCPUs (AMD EPYC).", "Our DFT code, RPA@r²SCAN dielectric matrix at one q-point with its ground state (6 atoms, 4 k-points, 1,341 empty bands, 150 eV screening cutoff): 24 s on 16 vCPUs (AMD EPYC).", "Our DFT code, DD-RSH-CAM single point (6 atoms, 108 k-points): 51 s on 16 vCPUs (AMD EPYC).", "Our DFT code, DD-RSH-CAM's screened stand-in single point with band energies (6 atoms, 108 k-points, bands at 6 k-points): 1.9 min on 16 vCPUs (AMD EPYC).", "Our DFT code, r²SCAN single point, 2 runs (6 atoms): 5 s (60 k-points) and 12 s (288 k-points) on 4 vCPUs (AMD EPYC).", "Our DFT code, r²SCAN single point with band energies (6 atoms, 162 k-points, bands at 235 k-points): 8 s on 16 vCPUs (AMD EPYC).", "Our DFT code, r²SCAN single point with band energies, 3 runs (6 atoms): from 8 s (162 k-points, bands at 15 k-points) to 12 s (162 k-points, bands at 50 k-points) on 4 vCPUs (AMD EPYC), summing to 30 s.", "Our DFT code, HSE06 single point with band energies (6 atoms, 108 k-points, bands at 6 k-points): 99 s on 16 vCPUs (AMD EPYC).", "Our DFT code, r²SCAN DFPT Γ-point phonons, permittivity and Born charges with their ground state (6 atoms, 288 k-points, further k-points of its own for the field's response): 87 s on 16 vCPUs (AMD EPYC).", "pydefect, finite-size charge corrections, 27 runs: 2 to 3 s each on 4 vCPUs, summing to 71 s.", "Our DFT code, DD-RSH-CAM single point of the perfect supercell for the step to the valence-band top (48 atoms, 1 k-point): 31 s on 16 vCPUs (Intel Xeon).", "Our DFT code, DD-RSH-CAM single point with band edges for the step to the valence-band top (6 atoms, 140 k-points): 22 s on 16 vCPUs (Intel Xeon).", "Our DFT code, DD-RSH-CAM single point of a supercell, 5 runs (1 k-point): from 83 s (48 atoms) to 6.4 min (47 atoms, spin-polarised) on 4 vCPUs (Intel Xeon), summing to 18 min.", "Its runs, timed or not, include those on the perfect crystal, and the semilocal search for the defect's structures."]}}